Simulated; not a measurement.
{"fragment": "Mo(HF)(NH)F", "formula": "MoH2NF2", "face": "β-Mo₂N(001)", "about": "Part of a network of reactions for the thermal atomic layer deposition of Mo2N on itself. The slab was cut from the crystal at rev-vdW-DF2's lattice (a = 4.244, c = 7.987 Å), and is 10.3 Å thick, with its lowest 67% of atoms held and Mo and N outermost. In rev-vdW-DF2 it had the lowest surface energy of 12 endings with the film's own formula, of 8 low-index faces that aren't polar, each in its smallest cell. In rev-vdW-DF2's tests of this slab with Cl, CO and an adatom, a finer k-mesh than the energies' moved an energy of adsorption by up to 0.03 eV (1.3%), a wider cell (where the site was the same) by 0.01 eV (0.4%), and more held layers by 0.01 eV (0.6%), where the percentages are of those energies' mean size. In rev-vdW-DF2 3.5% of the bulk crystal's phonon modes are imaginary, down to 125i cm⁻¹, so it may distort, though this slab didn't. By that functional's static energies this ending would take up more N wherever the film is stable, so a lone fragment here binds to a face that would probably be partly covered. Vibrations are taken on a rigid slab, so by the reduced mass the stretch of a bond to one of its N, other than H's, can be a quarter or more too low. The film is taken to be this form of the crystal, though it may grow in another, or be amorphous.", "method": "Plane-wave PAW DFT. rev-vdW-DF2 made the structures and vibrations, from starts that learned potentials proposed, and r²SCAN+rVV10, optB88-vdW and RPBE are single points on those structures. optB88-vdW is close kin to rev-vdW-DF2, so their agreement shows little, and RPBE has no dispersion, so it binds large fragments too weakly. A star marks what is adsorbed. Each fragment is alone in its cell on a clean face, where a film that grows is crowded and rough. Energies are electronic, with no zero-point energy unless they say so. The slab is Mo72N36, with its lowest 72 atoms held, in a cell of 1.08 nm² by 27.5 Å, with a dipole correction. Its k-mesh is 2×2 shifted for structures and 3×3 shifted for energies, which are extrapolated from a Gaussian smearing of 0.2 eV. Each energy had a search for lower electronic states. rev-vdW-DF2's also tested for a magnet, and the other methods have spin only where it found one. Free molecules and solids were relaxed in rev-vdW-DF2 too, in cells and meshes of their own, and each method has one cutoff for them and the slab. Atoms count as bonded within 1.22 times the sum of their covalent radii plus 0.1 Å, and hollows of different stacking aren't told apart. Wavenumbers are with the slab held still, so by the reduced mass the stretch of a bond to one of its atoms is too low, by up to about half where that atom is much the lighter.", "search": "The learned potential PET-MAD relaxed 112 starts, which were made by docking it at random sites. It then tried 64 changes to the lowest. Another learned potential relaxed 144 more starts. DFT relaxed 5 of the proposed structures.", "known_errors": ["Against 9 binding energies of H, O and small molecules on Ru, Rh and Ir, derived from measurements, the mean absolute error was 0.33 eV (29% of the mean size) in rev-vdW-DF2, 0.49 (43%) in r²SCAN+rVV10, 0.33 (29%) in optB88-vdW and 0.29 (25%) in RPBE. In rev-vdW-DF2, all of them were too strong. RPBE's error is mostly that of NH₃ and two alkanes, which it binds too weakly or not at all. In rev-vdW-DF2, 7 differences between them of over 0.2 eV (0.61 on average) were 25% off, and 100% had the right sign. So rev-vdW-DF2 missed our pass mark (0.2 eV and 25%, with differences under 50% off and 85% right in sign). Trends between faces are barely tested. No measured case had a halogen, a precursor or a large ligand, or was on Mo or a compound.", "In all 26 whole reactions that were checked against tabulated enthalpies (of metal halides, carbonyls and RuO₄), all four methods put the way from the gaseous precursor to the film too far uphill, by a mean 1.6 to 1.9 eV a molecule (47% to 57% of the mean size). Their spread doesn't show this error, and how it's shared among the steps is unknown.", "A random 75 early fragments were searched again, about three times as hard and from another seed. In rev-vdW-DF2 that found a state over 0.1 eV lower (3% of a mean formation energy) in 6 of them, by at most 0.8 eV. The larger ones among them had had about 50 to 65 starts on PET-MAD, where later ones have 112."], "first_starts_that_became_something_else_on_PET-MAD": {"Mo(NH)F* + HF*": 41, "Mo(NH)F2* + H*": 13, "Mo(NH2)F2*": 12, "Mo(NH2)F* + F*": 3, "others": 5}, "formation_energy_eV": {"reaction": "Mo(solid) + 2 HF(g) + NH3(g) → Mo(HF)(NH)F* + 1.5 H2(g)", "rev-vdW-DF2": -1.86, "r²SCAN+rVV10": -2.11, "optB88-vdW": -2.07, "RPBE": -0.84, "range": "1.27 eV, 74% of their mean size (0.25 eV without RPBE)", "signs": "agree"}, "in_rev-vdW-DF2": {"bonded": "Mo to 4 Mo; F to 1 Mo; N to 1 Mo", "bonds_to_the_slab_Å": {"Mo1–Mo(s)": [2.65, 2.65, 2.77, 2.83], "F4–Mo(s)": [2.2], "N5–Mo(s)": [2.05]}, "own_bonds_Å": {"Mo1–F2": 2.42, "F2–H3": 0.95, "Mo1–F4": 2.07, "Mo1–N5": 1.86, "N5–H6": 1.02}, "bader_charge_e": -0.63, "bader_charges_e": {"Mo1": 0.87, "F2": -0.72, "H3": 0.72, "F4": -0.73, "N5": -1.16, "H6": 0.38}, "work_function_eV": {"clean": 4.15, "with_it": 3.83}, "d_band_centre_of_the_bonded_atoms_when_clean_eV": -0.3, "largest_move_of_a_slab_atom_Å": 0.14, "wavenumbers_cm-1": "39 95 118 134 160 167 218 234 290 411 469 470 507 668 702 747 3419 3536", "poses_and_their_eV_above_it_on_the_structures_mesh": [["Mo to 4 Mo; F to 1 Mo; N to 1 Mo", 0.0], ["Mo to 4 Mo; F to 1 Mo; N to 1 Mo", 0.15], ["Mo to 3 Mo and 1 N; F to 1 Mo; N to 2 Mo", 0.76], ["Mo to 2 Mo and 1 N; N to 2 Mo", 0.78]], "structure_Å": "Mo1 0.00 0.00 1.54; F2 -0.39 -0.39 3.89; H3 -1.04 -1.03 3.60; F4 -1.44 -1.43 1.91; N5 1.31 1.30 1.78; H6 1.79 1.78 2.54; Mo(s) 1.49 1.49 -0.26; Mo(s) -1.53 -1.52 -0.29; Mo(s) -1.42 1.40 -0.21; Mo(s) 1.39 -1.42 -0.21"}, "doubts": ["Some of these results are doubtful; see the notes after them."], "notes_on_the_results": {"doubts": ["In DFT 1 of its 5 starts didn't stay whole, and the lowest of those became Mo(NH)F* + HF*, so this minimum may be a high and short-lived one, whose energy is no guide to how strongly the face binds it."]}, "run_times": ["a search for a fragment's poses with the learned potential PET-MAD (114 atoms): 760 s on 16 vCPUs (AMD EPYC).", "relaxations with a learned potential, and not DFT (114 atoms): 42 s on one shared H100.", "rev-vdW-DF2 relaxation of a slab, 6 runs (108 to 114 atoms): 56 to 1,023 s each on 16 vCPUs (AMD EPYC, Intel Xeon).", "rev-vdW-DF2 single point on a slab, with a search for lower electronic states, 3 runs (108 to 114 atoms): 31 to 1,487 s each on 16 vCPUs (AMD EPYC, Intel Xeon).", "r²SCAN+rVV10 single point on a slab, with a search for lower electronic states, 2 runs (108 to 114 atoms): 227 to 376 s each on 16 vCPUs (AMD EPYC).", "optB88-vdW single point on a slab, with a search for lower electronic states, 2 runs (108 to 114 atoms): 91 to 95 s each on 16 vCPUs (AMD EPYC, Intel Xeon).", "RPBE single point on a slab, with a search for lower electronic states, 2 runs (108 to 114 atoms): 63 to 122 s each on 16 vCPUs (AMD EPYC, Intel Xeon).", "rev-vdW-DF2 force constants of an adsorbate by finite differences in the DFT code (114 atoms): 2,469 s on 16 vCPUs (Intel Xeon)."]}